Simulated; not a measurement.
{"formula": "CoIrCuGe", "space_group": "F-43m", "property": "Mössbauer parameters", "of": {"nucleus": "193Ir"}, "method": {"name": "r²SCAN", "program": "dft", "known_error": "These runs use the DFT code's usual PAW data, as the ground state did."}, "notes": ["The hyperfine field rests on the calculated magnetic order, leaves out its orbital and dipolar parts, which can be as large, and isn't given as a value. It has hardly been tested at this nucleus, and may be several times off.", "Spin–orbit coupling is left out, which can move the gradients at and beside Ir. In our tests it moved some heavy elements' by next to nothing, and Bi's in Bi₂Se₃ by over half.", "The gradients are those of the magnetic state, whose order, uneven filling of the orbitals or slight distortion can give a site a gradient or an asymmetry that the structure's symmetry forbids.", "The remaining notes are on the crystal's structure and ground state.", "r²SCAN puts the magnetic metals Cr, Fe and Co too low in energy beside many of their compounds, so one that has been made can seem unstable, most of all where that element is among its competing phases.", "r²SCAN can give a metal moments that are too large, or that the real one lacks, and can choose the wrong order."], "structure": {"cell": {"a": 5.871}, "sites": [["Co", "4a", 0, 0, 0], ["Ir", "4b", 0.5, 0.5, 0.5], ["Cu", "4c", 0.25, 0.25, 0.25], ["Ge", "4d", 0.75, 0.75, 0.75]], "relaxed_in": "r²SCAN", "starting_structure": "a calculated one from the Open Quantum Materials Database"}, "values": {"sites": {"Ir": {"isomer_shift_mm_per_s": -0.34, "quadrupole_splitting_mm_per_s": 0.19, "Vzz_1e21_V_per_m2": 1.24, "asymmetry": 0, "Vzz_axis": "along ⟨111⟩ (along its bonds to Cu and Ge)", "contact_hyperfine_field_T": null}}}, "ground_state": {"method": "r²SCAN", "program": "dft", "energy_above_hull_meV_per_atom": 117, "magnetic_order": "antiferromagnetic"}, "notes_on_the_results": {"notes": ["The parameters are for atoms at rest. Velocities are for the γ ray of 73 keV. The splitting has the sign of eQVzz, for the ground level's tabulated quadrupole moment Q of +751 mb (Stone, IAEA, INDC(NDS)-0833, 2021).", "At Ir the calculation gives a contact hyperfine field of size 1.9 T.", "By Löwdin's projections in the DFT code, Ir's d orbitals hold 8.26 electrons, and dxy + dx²−y² − (dxz + dyz)/2 − dz² is +0.01, with z along the axis of Vzz. These counts move charge from anions to cations, so they compare only between sites with like neighbours, and to about 0.03 electron. A positive imbalance makes Vzz more positive, but uneven p orbitals, which aren't counted, often outweigh it.", "The isomer shift is against Ir metal, from the density at the nucleus by a straight line that is fitted to the measured shifts of 7 sites. So few sites make the known error itself unsure, and five of them are complex ions, which we calculated in salts of our own choice.", "The structure's symmetry would allow no gradient at Ir, but the magnetic order, or a distortion too slight to be shown, breaks that symmetry."]}, "run_times": {"this_property": ["r²SCAN single point with electric field gradients (8 atoms, 4,000 k-points, spin-polarised): 53 s on 16 vCPUs (Intel Xeon).", "r²SCAN single point with electric field gradients on a coarser k-mesh as a check (8 atoms, 2,048 k-points, spin-polarised): 3.6 min on 4 vCPUs (Intel Xeon).", "r²SCAN single point (8 atoms, 864 k-points, spin-polarised): 56 s on 4 vCPUs (AMD EPYC).", "Together these used 32 vCPU-minutes."]}}